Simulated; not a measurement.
{"material": "amorphous SiO₂/largely crystalline HfO₂ with an oxide layer of 50% Gd and 50% Yb", "family": "dipole layers between amorphous silica and largely crystalline hafnia", "design": {"dopant": "Gd", "codopant": "Yb", "share": 50}, "added_cations_1e14_per_cm2": {"Gd": 3.63, "Yb": 3.63}, "method": "Learned potentials made this structure. NEP89 quenched the two films, and PET-MAD relaxed them, and then, with every mass set to 25 u, melted the middle of the stack at 5000 K, held it at 3200 K for 4.5 ps, cooled it to 1400 K in 9 ps and then to 100 K, and relaxed it. r²SCAN in VASP at 420 eV (PAW, Γ point, dipole correction) then relaxed it for up to 12 steps, towards 0.12 eV/Å. Atoms tagged 0 stayed where the potentials put them, and those tagged 2 moved as one body. A threshold shift is the vacuum step of a blank, which is the same stack with a layer of HfO₂, less this stack's. The learned potential is poor for open 4f shells, so it melted Y in place of Gd, and only the DFT relaxation tells the two apart. There Gd is trivalent, with its 4f electrons held in the core, so their levels are left out of the gap. The learned potential is poor for open 4f shells, so it melted Lu in place of Yb, and only the DFT relaxation tells the two apart. There Yb is trivalent, with its 4f electrons held in the core, so their levels are left out of the gap. Our DFT code has no PAW file of Eu, Gd or Yb with 4f in the core, so VASP calculated these cells. The undoped ones are our DFT code's.", "check_against_measurements": "This method missed its check: for six elements, differences between mean shifts were 0.32 V off, where 0.25 was allowed and predicting no change gives 0.44. That supports a large change's direction, and not its size. The other quantities are unchecked. Measured with Gd alone, in other stacks: about −0.35 V from a cap of unknown dose, though +0.11 V without the gate's silicon overlayer (Caraveo-Frescas et al., Applied Physics Letters, 2012). No measured shift was compared for Yb.", "limits": "There is no silicon channel, gate metal or fixed charge, and the layer was put at the interface by hand. The potentials have no explicit long-range electrostatics. PET-MAD's energies favour large dipoles more than r²SCAN's do, so it probably exaggerates differences between layers. The slab's free faces can set its gap. The melt's height is fixed by an assumed volume for each oxide, which the added thickness mostly repeats.", "note": "This is one small glass. Its step scatters from glass to glass by 0.6 to 1.2 V, depending on the layer, so only the mean of many is a prediction. A state's shares are of its weight inside VASP's PAW spheres, and another division would give other shares.", "zero_of_the_shifts": "The blank only adds HfO₂ to HfO₂, which should shift nothing, yet its vacuum step lies 0.26 ± 0.05 V from that of the stack with no layer, for an unknown cause. So the zero of these shifts is unsure by about that much, and those from the blank were mostly more negative than the measured ones.", "threshold_shift_of_all_cells_V": {"mean": -0.424, "standard_error": 0.083, "cells": 128, "mean_from_the_stack_with_no_layer": -0.159}, "r2SCAN": {"vacuum_step_hafnia_less_silica_eV": -0.187, "slab_gap_eV": 3.936, "highest_filled_state_shares": {"O": 0.94, "Si": 0.0, "Hf": 0.01, "Gd": 0.04, "Yb": 0.01}, "lowest_empty_state_shares": {"O": 0.38, "Si": 0.13, "Hf": 0.03, "Gd": 0.17, "Yb": 0.28}, "threshold_shift_V": -1.357, "largest_force_left_eV_per_angstrom": 0.1, "dopants": {"Gd": {"effective_coordination_number": 5.18, "oxygen_bond_angstrom": 2.288, "share_of_its_oxygens_on_Si": 0.3, "share_of_its_oxygens_on_Hf": 0.6}, "Yb": {"effective_coordination_number": 5.02, "oxygen_bond_angstrom": 2.175, "share_of_its_oxygens_on_Si": 0.53, "share_of_its_oxygens_on_Hf": 0.53}}, "Si_O_Si_bridges": 42, "oxygens_on_one_Si": 12, "O_O_bonds": 0}, "structure_from_the_learned_potentials": {"cell_angstrom": [10.5, 10.5, 29.0], "elements": "O Si Si Si O O O Si O O O O O O O Si O O Si Si O O Si O O Si O O Si O Si O Si O Si O O O Si O O O O O Si Si O O O Si O O O O Si O O Si O O O O O Si O Si O Si Si Si O O O O O Hf O Hf O O Hf Hf Hf Hf Hf O O O Hf O O O O Hf O Hf O O O O O O O O O O O O O Hf O Hf Hf O Hf Hf O O O O Hf Hf O O O Hf O O Hf O Hf Hf Hf O O O Hf O O O O Hf O O Gd Yb Gd O O O O Gd O Yb O O O O Yb Yb O Gd O O", "tags": "11101010011010101100010010001110100001111110111101101010100001010011101011112111111121212122222122121222122212212221111121112221112222112212212111111111111111111111", "positions_angstrom": [[8.044, 7.311, 13.138], [6.772, 9.62, 10.352], [1.412, 10.031, 10.825], [6.634, 8.382, 7.388], [3.606, 1.83, 11.129], [3.826, 2.789, 8.703], [8.18, 10.075, 10.914], [9.465, 2.589, 8.156], [0.504, 2.255, 7.692], [6.679, 5.863, 11.25], [3.009, 9.756, 10.78], [0.215, 10.23, 7.649], [6.188, 2.437, 13.693], [9.564, 5.928, 5.968], [5.537, 0.165, 10.406], [0.152, 10.073, 6.014], [9.998, 3.984, 11.507], [7.849, 0.481, 14.248], [8.408, 1.641, 5.719], [4.251, 2.934, 7.163], [5.741, 6.997, 7.39], [0.864, 0.137, 12.219], [5.97, 5.375, 7.311], [7.142, 5.053, 6.247], [4.427, 6.459, 16.487], [5.689, 0.572, 5.981], [8.088, 7.968, 6.845], [10.138, 7.206, 8.279], [8.837, 2.934, 11.094], [1.21, 5.163, 12.979], [5.118, 5.66, 15.243], [8.391, 1.663, 7.354], [3.542, 3.198, 10.269], [6.766, 9.087, 8.83], [2.854, 0.858, 6.027], [1.548, 0.157, 5.354], [4.211, 0.313, 5.311], [9.311, 2.249, 9.722], [10.299, 7.342, 9.897], [5.782, 1.423, 16.1], [4.762, 4.182, 10.704], [5.417, 9.106, 15.355], [2.13, 3.937, 10.668], [4.683, 4.481, 6.864], [7.544, 7.161, 11.6], [5.116, 2.45, 14.969], [3.558, 10.462, 17.813], [7.357, 3.484, 10.825], [3.076, 2.492, 6.102], [7.758, 2.097, 13.857], [0.675, 6.107, 10.483], [6.43, 4.784, 8.746], [8.817, 7.289, 10.605], [9.149, 4.119, 7.759], [8.081, 6.9, 14.775], [2.651, 0.53, 7.637], [8.142, 8.329, 15.62], [9.586, 7.378, 6.745], [9.504, 0.503, 5.32], [8.792, 3.213, 5.32], [6.974, 1.133, 5.13], [1.179, 0.797, 9.842], [6.045, 9.573, 6.475], [4.186, 0.321, 11.28], [5.433, 1.809, 7.017], [8.686, 4.574, 6.265], [8.634, 1.932, 12.386], [6.283, 4.582, 10.351], [0.935, 4.795, 11.419], [1.196, 0.878, 8.271], [6.648, 6.18, 15.006], [10.424, 8.464, 5.848], [10.49, 5.276, 18.413], [4.98, 2.503, 20.165], [1.472, 7.7, 16.093], [7.018, 10.112, 15.978], [10.204, 1.222, 22.055], [3.335, 3.769, 19.738], [1.287, 10.312, 19.248], [8.453, 7.803, 20.171], [5.039, 1.292, 18.384], [10.096, 3.756, 19.712], [10.298, 9.006, 19.746], [6.68, 9.125, 19.704], [6.704, 5.001, 23.443], [2.913, 8.652, 14.148], [4.955, 8.953, 23.808], [2.934, 5.371, 18.625], [4.955, 7.585, 22.337], [10.305, 9.128, 14.145], [3.199, 3.751, 21.857], [6.703, 6.469, 22.049], [10.207, 3.751, 21.86], [10.203, 5.0, 23.446], [3.201, 1.222, 22.052], [8.439, 1.275, 18.434], [4.95, 3.704, 23.808], [1.456, 8.95, 23.809], [4.907, 7.828, 20.194], [10.202, 6.47, 22.053], [4.97, 10.351, 19.876], [1.455, 3.703, 23.82], [1.452, 0.893, 23.87], [8.453, 0.896, 23.869], [10.19, 7.974, 17.96], [8.45, 6.148, 23.867], [6.71, 3.749, 21.86], [4.954, 0.894, 23.862], [3.152, 7.873, 18.204], [4.954, 2.335, 22.336], [6.711, 8.998, 21.854], [10.33, 9.052, 16.07], [1.453, 7.585, 22.334], [1.452, 6.146, 23.867], [8.454, 7.587, 22.335], [1.487, 6.331, 17.627], [3.438, 2.579, 18.09], [6.804, 2.475, 18.316], [4.971, 5.042, 20.051], [8.435, 4.979, 19.911], [10.203, 10.247, 23.44], [3.118, 9.266, 19.654], [1.457, 7.891, 20.242], [8.6, 10.273, 19.712], [3.205, 6.471, 22.053], [6.706, 10.25, 23.439], [10.206, 8.999, 21.853], [8.57, 3.114, 14.731], [6.703, 3.96, 19.715], [8.5, 2.476, 20.214], [1.453, 2.338, 22.344], [8.455, 2.339, 22.342], [3.202, 10.246, 23.439], [8.458, 3.705, 23.818], [0.973, 2.147, 15.269], [1.471, 2.969, 20.149], [3.202, 4.999, 23.444], [6.707, 1.221, 22.049], [6.69, 10.442, 17.973], [4.955, 6.147, 23.87], [8.457, 8.953, 23.81], [4.912, 6.469, 18.562], [3.203, 8.998, 21.852], [9.33, 6.042, 15.261], [0.037, 4.026, 14.868], [4.853, 8.463, 13.455], [1.586, 1.487, 17.449], [4.268, 6.267, 13.954], [6.525, 7.817, 18.223], [9.046, 0.057, 16.812], [6.538, 5.257, 18.125], [8.399, 6.479, 18.338], [1.581, 5.201, 15.968], [3.367, 8.905, 16.342], [1.519, 10.222, 16.144], [10.106, 2.405, 18.15], [0.554, 8.716, 10.374], [6.39, 8.352, 11.422], [9.273, 10.218, 12.698], [2.156, 6.578, 14.366], [4.441, 10.419, 12.792], [2.076, 0.574, 14.135], [3.673, 1.875, 14.649], [5.056, 4.046, 15.398]]}, "structure_after_r2SCAN": {"cell_angstrom": [10.5, 10.5, 29.0], "elements": "O Si Si Si O O O Si O O O O O O O Si O O Si Si O O Si O O Si O O Si O Si O Si O Si O O O Si O O O O O Si Si O O O Si O O O O Si O O Si O O O O O Si O Si O Si Si Si O O O O O Hf O Hf O O Hf Hf Hf Hf Hf O O O Hf O O O O Hf O Hf O O O O O O O O O O O O O Hf O Hf Hf O Hf Hf O O O O Hf Hf O O O Hf O O Hf O Hf Hf Hf O O O Hf O O O O Hf O O Gd Yb Gd O O O O Gd O Yb O O O O Yb Yb O Gd O O", "tags": "11101010011010101100010010001110100001111110111101101010100001010011101011112111111121212122222122121222122212212221111121112221112222112212212111111111111111111111", "positions_angstrom": [[8.08, 7.356, 13.089], [6.844, 9.653, 10.331], [1.489, 10.006, 10.766], [6.634, 8.382, 7.388], [3.628, 1.798, 11.124], [3.826, 2.789, 8.703], [8.27, 10.071, 10.867], [9.465, 2.589, 8.156], [0.504, 2.255, 7.692], [6.701, 5.884, 11.215], [3.087, 9.746, 10.64], [0.215, 10.23, 7.649], [6.351, 2.35, 13.614], [9.564, 5.928, 5.968], [5.626, 0.216, 10.39], [0.152, 10.073, 6.014], [10.068, 3.981, 11.474], [8.006, 0.373, 14.171], [8.408, 1.641, 5.719], [4.251, 2.934, 7.163], [5.741, 6.997, 7.39], [0.977, 0.073, 12.177], [5.97, 5.375, 7.311], [7.142, 5.053, 6.247], [4.591, 6.405, 16.34], [5.689, 0.572, 5.981], [8.088, 7.968, 6.845], [10.138, 7.206, 8.279], [8.905, 2.921, 11.093], [1.354, 5.103, 12.923], [5.323, 5.574, 15.135], [8.391, 1.663, 7.354], [3.586, 3.174, 10.274], [6.766, 9.087, 8.83], [2.854, 0.858, 6.027], [1.548, 0.157, 5.354], [4.211, 0.313, 5.311], [9.338, 2.233, 9.71], [10.351, 7.326, 9.882], [6.016, 1.337, 16.016], [4.821, 4.13, 10.722], [5.619, 9.053, 15.234], [2.171, 3.915, 10.611], [4.683, 4.481, 6.864], [7.594, 7.166, 11.554], [5.315, 2.375, 14.921], [3.797, 10.374, 17.695], [7.438, 3.511, 10.832], [3.076, 2.492, 6.102], [7.911, 1.999, 13.828], [0.739, 6.101, 10.459], [6.43, 4.784, 8.746], [8.872, 7.265, 10.578], [9.149, 4.119, 7.759], [8.251, 6.855, 14.7], [2.651, 0.53, 7.637], [8.327, 8.235, 15.595], [9.586, 7.378, 6.745], [9.504, 0.503, 5.32], [8.792, 3.213, 5.32], [6.974, 1.133, 5.13], [1.193, 0.798, 9.835], [6.045, 9.573, 6.475], [4.243, 0.297, 11.222], [5.433, 1.809, 7.017], [8.686, 4.574, 6.265], [8.766, 1.889, 12.352], [6.328, 4.569, 10.357], [1.004, 4.777, 11.378], [1.196, 0.878, 8.271], [6.86, 6.079, 14.956], [10.424, 8.464, 5.848], [10.727, 5.194, 18.292], [5.208, 2.418, 20.014], [1.681, 7.6, 15.995], [7.226, 10.005, 15.912], [10.435, 1.126, 21.877], [3.566, 3.683, 19.581], [1.519, 10.208, 19.117], [8.676, 7.71, 19.998], [5.274, 1.205, 18.263], [10.319, 3.669, 19.555], [10.524, 8.913, 19.602], [6.91, 9.028, 19.558], [6.935, 4.906, 23.265], [3.115, 8.505, 14.053], [5.186, 8.858, 23.63], [3.16, 5.29, 18.498], [5.186, 7.49, 22.159], [10.44, 8.989, 14.05], [3.431, 3.655, 21.679], [6.935, 6.373, 21.871], [10.438, 3.655, 21.682], [10.434, 4.904, 23.268], [3.433, 1.126, 21.874], [8.674, 1.195, 18.3], [5.182, 3.608, 23.63], [1.688, 8.854, 23.631], [5.138, 7.733, 20.043], [10.434, 6.374, 21.875], [5.207, 10.255, 19.746], [1.687, 3.607, 23.642], [1.684, 0.797, 23.692], [8.685, 0.8, 23.691], [10.428, 7.895, 17.819], [8.681, 6.052, 23.689], [6.942, 3.653, 21.682], [5.186, 0.798, 23.684], [3.373, 7.788, 18.094], [5.185, 2.239, 22.158], [6.942, 8.902, 21.676], [10.553, 8.961, 15.97], [1.684, 7.489, 22.157], [1.684, 6.051, 23.689], [8.686, 7.491, 22.157], [1.704, 6.278, 17.555], [3.712, 2.506, 17.942], [7.038, 2.381, 18.186], [5.19, 4.952, 19.909], [8.644, 4.866, 19.716], [10.435, 10.151, 23.262], [3.353, 9.183, 19.525], [1.675, 7.782, 20.073], [8.848, 10.177, 19.55], [3.437, 6.375, 21.875], [6.937, 10.154, 23.261], [10.437, 8.903, 21.675], [8.715, 2.974, 14.76], [6.913, 3.874, 19.554], [8.75, 2.376, 20.056], [1.684, 2.242, 22.166], [8.687, 2.243, 22.164], [3.434, 10.15, 23.261], [8.69, 3.609, 23.641], [1.153, 2.028, 15.142], [1.702, 2.872, 19.955], [3.434, 4.903, 23.266], [6.938, 1.125, 21.872], [6.929, 10.364, 17.873], [5.187, 6.051, 23.692], [8.688, 8.857, 23.632], [5.109, 6.376, 18.437], [3.434, 8.902, 21.674], [9.526, 5.989, 15.088], [0.204, 3.922, 14.843], [5.03, 8.378, 13.364], [1.828, 1.416, 17.338], [4.508, 6.151, 13.812], [6.707, 7.746, 18.068], [9.277, -0.035, 16.681], [6.705, 5.161, 17.968], [8.602, 6.386, 18.138], [1.784, 5.105, 15.914], [3.587, 8.81, 16.242], [1.741, 10.108, 16.025], [10.306, 2.354, 17.974], [0.605, 8.702, 10.335], [6.453, 8.368, 11.367], [9.412, 10.116, 12.65], [2.388, 6.446, 14.314], [4.467, 10.335, 12.719], [2.295, 0.484, 14.025], [3.867, 1.807, 14.632], [5.262, 3.969, 15.337]]}, "run_times": ["melt and quench of 2 cells with the learned potential PET-MAD, 64 runs (164 atoms): 2,868 to 4,470 s each on 4 vCPUs (AMD EPYC, Intel Xeon).", "r²SCAN relaxation in VASP, 128 runs (164 atoms): 917 to 5,126 s each on 16 vCPUs (AMD EPYC, Intel Xeon).", "HSE06 single point in VASP, 4 runs (164 atoms): 1,371 to 2,022 s each on 16 vCPUs (AMD EPYC, Intel Xeon)."]}